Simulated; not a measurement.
{"formula": "Rh3SnBi2", "space_group": "Cmcm", "property": "orbital make-up of the electronic states", "method": {"name": "r²SCAN, with Löwdin's projections of the states", "program": "our DFT code", "known_error": "In our tests on 61 crystals, our DFT code and VASP agreed within 0.05 eV on a centre and 1 point on a share nine times in ten, but another choice of orbitals often changes a share by 10 to 60% of itself, and typically moves a centre by 0.1 eV, or by 0.3 for an early metal's d and 0.7 for a metal's p."}, "notes": ["Our DFT code projects the states on free atoms' orbitals, made orthogonal by Löwdin's method, and our own script averages over energy, so counts and shares are approximate.", "A shell's centre is the mean energy of the middle 80% of its filled states, over all its element's atoms, and its marks are the means around their 10% and 90% points. Its count includes its share of the bonds, so a formally empty shell has one too.", "Energies are from the Fermi level, and states are counted down to −12 eV, or −17 for Sn 5s, Sn 5p, Bi 6s and Bi 6p. A shell may have gaps between its marks, so its centre is a mean and needn't be a level. Weight in a distant band can pull a mark far out, and the centre too.", "Densities of states are of both spins, and are converged to about 5%, except beside narrow peaks and in dips. Those at the Fermi level are averaged over about 0.1 eV, so beside a steep edge they take in its tail.", "The rest of the states lies in shells that aren't named, such as most elements' outer s, or in no orbital, as between the atoms. Most metals' empty p shells aren't projected on, so their neighbours' counts and shares take in part of that weight.", "These states are calculated without spin–orbit coupling, which would split Bi 6p and Sn 5p."], "values": {"filled_shells": {"Rh 4d": {"electrons_per_atom": 8.5, "centre_eV": -2.44, "lower_mark_eV": -4.4, "upper_mark_eV": -1.0}, "Sn 5s": {"electrons_per_atom": 1.4, "centre_eV": -7.83, "lower_mark_eV": -8.6, "upper_mark_eV": -3.8}, "Sn 5p": {"electrons_per_atom": 2.4, "centre_eV": -3.34, "lower_mark_eV": -5.8, "upper_mark_eV": -1.0}, "Bi 6s": {"electrons_per_atom": 1.7, "centre_eV": -11.5, "lower_mark_eV": -12.4, "upper_mark_eV": -7.1}, "Bi 6p": {"electrons_per_atom": 3.0, "centre_eV": -3.67, "lower_mark_eV": -5.6, "upper_mark_eV": -1.1}}, "states_at_the_fermi_level_per_eV_per_atom": 0.48, "mean_states_per_eV_per_atom_in_ranges_from_the_fermi_level": {"−1.5 to 0 eV": 0.81, "−0.3 to 0 eV": 0.49, "0 to 0.3 eV": 0.49, "0 to 1.5 eV": 0.48}, "shares_at_the_fermi_level_percent": {"Rh 4d": 52, "Bi 6p": 25, "Sn 5p": 13, "Bi 6s": 4, "Sn 5s": 1, "the rest": 5}, "states_at_the_fermi_level_per_eV_per_atom_of_its_element": {"Rh 4d": 0.5, "Sn 5s": 0.043, "Sn 5p": 0.36, "Bi 6s": 0.059, "Bi 6p": 0.35}}, "structure": {"cell": {"a": 12.159, "b": 7.063, "c": 5.683}, "sites": [["Rh", "4a", 0, 0, 0], ["Rh", "8e", 0.34, 0, 0], ["Sn", "4c", 0, 0.3303, 0.25], ["Bi", "8g", 0.1673, 0.833, 0.25]], "relaxed_in": "r²SCAN", "starting_structure": "a calculated one from the Alexandria database"}, "ground_state": {"method": "r²SCAN", "program": "our DFT code", "energy_above_hull_meV_per_atom": 8, "magnetic_order": "none"}, "notes_on_the_results": {"notes": ["Within 1.5 eV of the Fermi level the density of states, per eV and atom and averaged over about 0.1 eV, is highest (1.78) at −1.20 eV. Within 1.5 eV of the Fermi level it is lowest (0.40) at the upper end of that range."]}, "run_times": {"this_property": ["Our DFT code, r²SCAN single point with density of states (12 atoms, 6×6×6 k-mesh, 1,452-point k-mesh for the density of states): 48 s on 16 vCPUs (Intel Xeon)."]}}